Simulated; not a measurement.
{"series": "Ions by the loss of Cl from CCl₃₋ₙBrₙ, in the gas", "what_changes": "the number of Cl ligands that Br replaces, n", "about": "These values are gathered from the members' own records, and the series may have further members that aren't given here. A pair of members is compared in the methods that have both. The methods disagree on it if two put it in opposite orders, each by more than any stated margin, and it's otherwise too close to tell if one is within that margin. Signs are counted likewise. A percentage is null where the mean size is within the margin. Agreement between methods doesn't show that they're right.", "quantities": [{"quantity": "the threshold at 0 K of dissociative attachment, with the electron on what is lost, in eV", "methods_and_checks": ["A threshold is the least energy that an electron has to bring for the parts at rest, with no barrier or resonance calculated, and a negative one means that the step gives out energy. Single points in PySCF, in a triple-zeta basis with diffuse functions (quadruple zeta for CCSD(T)), on ωB97X-D3(BJ) structures, with a shared spin–orbit shift and, unless the value is vertical, zero-point energy. A member may never have been made. Each ion has the lowest form that any start reached. Other isomers weren't searched for, and may lie lower. Thresholds of attachment aren't checked against measurements."], "members": [{"member": "e⁻ + CCl2Br → CClBr + Cl⁻", "ωB97M-V": -0.68, "PBE0-D3(BJ)": -0.38, "r²SCAN-D4": -0.48, "B2GP-PLYP-D3(BJ)": -0.57, "CCSD(T)": -0.72}, {"member": "e⁻ + CClBr2 → CBr2 + Cl⁻", "ωB97M-V": -0.62, "PBE0-D3(BJ)": -0.35, "r²SCAN-D4": -0.46, "B2GP-PLYP-D3(BJ)": -0.53, "CCSD(T)": -0.67}], "agreement": {"margin": 0.05, "all methods": {"on_each_member's_sign": {"agree": 2, "disagree": 0}, "on_each_pair's_order": {"agree": 0, "disagree": 0, "too_close_to_tell": 1}}, "PBE0-D3(BJ) against ωB97M-V": {"on_each_member's_sign": {"agree": 2, "disagree": 0}, "on_each_pair's_order": {"agree": 0, "disagree": 0, "too_close_to_tell": 1}, "mean_difference": 0.285, "mean_absolute_difference_as_percent_of_the_mean_size": 43.8, "mean_absolute_difference_in_changes_between_members_as_percent_of_their_mean_size": 50.0}, "r²SCAN-D4 against ωB97M-V": {"on_each_member's_sign": {"agree": 2, "disagree": 0}, "on_each_pair's_order": {"agree": 0, "disagree": 0, "too_close_to_tell": 1}, "mean_difference": 0.18, "mean_absolute_difference_as_percent_of_the_mean_size": 27.7, "mean_absolute_difference_in_changes_between_members_as_percent_of_their_mean_size": 66.7}, "B2GP-PLYP-D3(BJ) against ωB97M-V": {"on_each_member's_sign": {"agree": 2, "disagree": 0}, "on_each_pair's_order": {"agree": 0, "disagree": 0, "too_close_to_tell": 1}, "mean_difference": 0.1, "mean_absolute_difference_as_percent_of_the_mean_size": 15.4, "mean_absolute_difference_in_changes_between_members_as_percent_of_their_mean_size": 33.3}, "CCSD(T) against ωB97M-V": {"on_each_member's_sign": {"agree": 2, "disagree": 0}, "on_each_pair's_order": {"agree": 0, "disagree": 0, "too_close_to_tell": 1}, "mean_difference": -0.045, "mean_absolute_difference_as_percent_of_the_mean_size": 6.9, "mean_absolute_difference_in_changes_between_members_as_percent_of_their_mean_size": 16.7}}}, {"quantity": "the threshold at 0 K of dissociative ionisation, in eV", "methods_and_checks": ["A threshold is the least energy that an electron has to bring for the parts at rest, with no barrier or resonance calculated, and a negative one means that the step gives out energy. Single points in PySCF, in a triple-zeta basis with diffuse functions (quadruple zeta for CCSD(T)), on ωB97X-D3(BJ) structures, with a shared spin–orbit shift and, unless the value is vertical, zero-point energy. A member may never have been made. Each ion has the lowest form that any start reached. Other isomers weren't searched for, and may lie lower. The check that follows covers only the members that are marked as within it. On 16 measured thresholds of dissociative ionisation (of halomethanes, three hydrides and three carbonyls), ωB97M-V is off by a mean of 0.25 eV (2.1%), which passes the limit of 3% that was set beforehand, as do its trends."], "members": [{"member": "e⁻ + CCl2Br → CClBr⁺ + Cl + 2 e⁻", "ωB97M-V": 11.88, "PBE0-D3(BJ)": 11.93, "r²SCAN-D4": 11.82, "B2GP-PLYP-D3(BJ)": 11.76, "CCSD(T)": 11.83}, {"member": "e⁻ + CClBr2 → CBr2⁺ + Cl + 2 e⁻", "ωB97M-V": 11.77, "PBE0-D3(BJ)": 11.8, "r²SCAN-D4": 11.69, "B2GP-PLYP-D3(BJ)": 11.63, "CCSD(T)": 11.69}], "agreement": {"margin": 0.05, "all methods": {"on_each_member's_sign": {"agree": 2, "disagree": 0}, "on_each_pair's_order": {"agree": 1, "disagree": 0}}, "PBE0-D3(BJ) against ωB97M-V": {"on_each_member's_sign": {"agree": 2, "disagree": 0}, "on_each_pair's_order": {"agree": 1, "disagree": 0}, "mean_difference": 0.04, "mean_absolute_difference_as_percent_of_the_mean_size": 0.3, "mean_absolute_difference_in_changes_between_members_as_percent_of_their_mean_size": 18.2}, "r²SCAN-D4 against ωB97M-V": {"on_each_member's_sign": {"agree": 2, "disagree": 0}, "on_each_pair's_order": {"agree": 1, "disagree": 0}, "mean_difference": -0.07, "mean_absolute_difference_as_percent_of_the_mean_size": 0.6, "mean_absolute_difference_in_changes_between_members_as_percent_of_their_mean_size": 18.2}, "B2GP-PLYP-D3(BJ) against ωB97M-V": {"on_each_member's_sign": {"agree": 2, "disagree": 0}, "on_each_pair's_order": {"agree": 1, "disagree": 0}, "mean_difference": -0.13, "mean_absolute_difference_as_percent_of_the_mean_size": 1.1, "mean_absolute_difference_in_changes_between_members_as_percent_of_their_mean_size": 18.2}, "CCSD(T) against ωB97M-V": {"on_each_member's_sign": {"agree": 2, "disagree": 0}, "on_each_pair's_order": {"agree": 1, "disagree": 0}, "mean_difference": -0.065, "mean_absolute_difference_as_percent_of_the_mean_size": 0.5, "mean_absolute_difference_in_changes_between_members_as_percent_of_their_mean_size": 27.3}}}, {"quantity": "the threshold at 0 K of dissociative attachment, with the electron on what remains, in eV", "methods_and_checks": ["A threshold is the least energy that an electron has to bring for the parts at rest, with no barrier or resonance calculated, and a negative one means that the step gives out energy. Single points in PySCF, in a triple-zeta basis with diffuse functions (quadruple zeta for CCSD(T)), on ωB97X-D3(BJ) structures, with a shared spin–orbit shift and, unless the value is vertical, zero-point energy. A member may never have been made. Each ion has the lowest form that any start reached. Other isomers weren't searched for, and may lie lower. Thresholds of attachment aren't checked against measurements."], "members": [{"member": "e⁻ + CCl2Br → CClBr⁻ + Cl", "ωB97M-V": 1.19, "PBE0-D3(BJ)": 1.28, "r²SCAN-D4": 1.15, "B2GP-PLYP-D3(BJ)": 1.14, "CCSD(T)": 1.05}, {"member": "e⁻ + CClBr2 → CBr2⁻ + Cl", "ωB97M-V": 1.09, "PBE0-D3(BJ)": 1.15, "r²SCAN-D4": 1.02, "B2GP-PLYP-D3(BJ)": 1.02, "CCSD(T)": 0.93}], "agreement": {"margin": 0.05, "all methods": {"on_each_member's_sign": {"agree": 2, "disagree": 0}, "on_each_pair's_order": {"agree": 1, "disagree": 0}}, "PBE0-D3(BJ) against ωB97M-V": {"on_each_member's_sign": {"agree": 2, "disagree": 0}, "on_each_pair's_order": {"agree": 1, "disagree": 0}, "mean_difference": 0.075, "mean_absolute_difference_as_percent_of_the_mean_size": 6.6, "mean_absolute_difference_in_changes_between_members_as_percent_of_their_mean_size": 30.0}, "r²SCAN-D4 against ωB97M-V": {"on_each_member's_sign": {"agree": 2, "disagree": 0}, "on_each_pair's_order": {"agree": 1, "disagree": 0}, "mean_difference": -0.055, "mean_absolute_difference_as_percent_of_the_mean_size": 4.8, "mean_absolute_difference_in_changes_between_members_as_percent_of_their_mean_size": 30.0}, "B2GP-PLYP-D3(BJ) against ωB97M-V": {"on_each_member's_sign": {"agree": 2, "disagree": 0}, "on_each_pair's_order": {"agree": 1, "disagree": 0}, "mean_difference": -0.06, "mean_absolute_difference_as_percent_of_the_mean_size": 5.3, "mean_absolute_difference_in_changes_between_members_as_percent_of_their_mean_size": 20.0}, "CCSD(T) against ωB97M-V": {"on_each_member's_sign": {"agree": 2, "disagree": 0}, "on_each_pair's_order": {"agree": 1, "disagree": 0}, "mean_difference": -0.15, "mean_absolute_difference_as_percent_of_the_mean_size": 13.2, "mean_absolute_difference_in_changes_between_members_as_percent_of_their_mean_size": 20.0}}}]}